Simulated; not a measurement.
{"title": "SnH₃* → SnH* + H₂(g), at the two atoms of one dimer (Ge–SnH₃ and Ge–H) on otherwise H-covered Ge(001)-2×1", "sort": "elimination from an adsorbed fragment", "process": "epitaxy on Ge from the vapour, or its doping, pretreatment or contamination", "equation": "SnH₃* → SnH* + H₂(g)", "surface": "H-covered Ge(001)-2×1: rows of dimers, eight to a cell. Each dangling bond bears H, except at the reacting site. The site is the two atoms of one dimer (Ge and Ge), of which the first bears SnH₃ and the second H. In the equation, * marks a group on the surface.", "series": [{"series": "elimination from an adsorbed fragment, as the reaction changes (crystal: Ge; face: (001)-2×1; cover of the other sites: H; site: the two atoms of one dimer)", "what_changes": "the reaction", "here": "SnH₃* → SnH* + H₂(g), at the two atoms of one dimer (Ge–SnH₃ and Ge–H)"}, {"series": "elimination from an adsorbed fragment, as the crystal changes (reaction: SnH₃* → SnH* + H₂(g); face: (001)-2×1; cover of the other sites: H; site: the two atoms of one dimer)", "what_changes": "the crystal", "here": "Ge, at the two atoms of one dimer (Ge–SnH₃ and Ge–H)"}, {"series": "elimination from an adsorbed fragment, as the face changes (reaction: SnH₃* → SnH* + H₂(g); crystal: Ge; cover of the other sites: H)", "what_changes": "the face", "here": "(001)-2×1, at the two atoms of one dimer (Ge–SnH₃ and Ge–H)"}], "method": {"slab": "The slab has 7 atomic layers, and was built at the bulk's r²SCAN+rVV10 lattice constants. Its lowest two layers are held, as is the underside's ending of H. The top's reconstruction and cover were chosen, and weren't tested against others. For this record DFT relaxed all but the 64 held atoms of the slab's 163 (SnGe₁₁₂H₅₀), in a periodic cell of 16.00 by 16.00 Å at 90° (2.56 nm²) that is 25 Å high.", "dft": "Plane-wave PAW DFT in our DFT code, with a cutoff of 510 eV (around which the plane waves fade out), the single k-point (0.25, 0.25), Gaussian smearing of 0.02 eV and a dipole correction. Each gas is one molecule in a box, at the same cutoff. Structures were converged on r²SCAN+rVV10's own forces, to 0.03 eV/Å unless a doubt says otherwise, by our optimiser, in which a learned potential only chooses the next point. Each energy is then a single point with a search for lower electronic states, magnetic ones included. The values in HSE06-D3(BJ), rev-vdW-DF2, RPBE and ωB97M-V are such single points on r²SCAN+rVV10's structures, and not those methods' own minima or saddles. RPBE has no dispersion term, so can put a state that dispersion binds, as it does a large adsorbed molecule, far too high.", "search": "Paths were searched with the potential PET-MAD (PET-MAD-S 1.6, learned from r²SCAN without spin), with D3(BJ) added. From 3 choices of reacting atoms it relaxed 112 poses with the bonds half made, tried to climb from 19 of them to saddles, and drove the bonds from 10 other starts, and found 12 paths, repeats included. 6 of the lowest paths were then tried in DFT. The record gives one that runs downhill from the gas if there is one, and otherwise the lowest, preferring those without side reactions. Each saddle has a negative curvature in DFT, and was followed down on both sides. A lower path, or another reaction altogether, may exist.", "zero_point_terms": "They are harmonic, from the vibrations of 5 atoms at and around the reacting bonds, with all the others held. Each is for r²SCAN+rVV10's own states, and needn't suit a method whose value is between others.", "warnings": "The optimiser's points go through the program's interface for dynamics, which can warn of a trajectory's energy whenever the search jumps to an unrelated structure. A real change of electronic state at a given structure shows against its single point, and is then listed as a doubt."}, "known_errors": ["This sort of step hasn't been checked against measurements. Where 17 of our saddles' energies from the gas were set against experiments, mostly for small molecules on silicon and metals, r²SCAN+rVV10 was off by 0.38 eV on average (70% of their mean size), and too low in 16. On the same structures the error was 0.30 eV (55%) in rev-vdW-DF2, 0.28 eV (51%) in RPBE.", "In 94 random steps of this kind, a second search with two to four times the tries found a path more than 0.1 eV lower, or one with no barrier, in 6, where barriers averaged 1.0 eV. Six slower ones hadn't ended, and neither search can find a mechanism that wasn't among its routes.", "On our structures, mostly of non-metals, VASP's single points repeated 133 of r²SCAN+rVV10's barriers to 0.008 eV on average (1% of their mean size), and 159 reaction energies to 0.012 eV (1%). A finer k-mesh moved such values by under 0.01 eV on average (under 1%), and by 0.17 eV at most.", "Energies are electronic ones, extrapolated to no smearing, with no zero-point, thermal or entropy terms and no spin–orbit coupling. They hold for this slab and coverage, and the slab's size wasn't varied for this case."], "doubts": ["Some of these results are doubtful; see the notes after them."], "reacting_bonds": {"site_and_mechanism": "the group's H leaves with one of its own H atoms", "bonds_to_form": ["H162–H161"], "bonds_to_break": ["Sn160–H162", "Sn160–H161"]}, "outcome": "One saddle was found on the path.", "values": [{"quantity": "barrier", "definition": "The energy of the saddle less that of the surface before the step. The path itself starts 1.08 eV above the latter, and no barrier between those two was calculated.", "eV": {"r²SCAN+rVV10": 1.37, "HSE06-D3(BJ)": 1.45, "rev-vdW-DF2": 1.21, "RPBE": 1.26, "ωB97M-V": 1.59}, "agreement": "The slab's 4 methods with dispersion span 0.38 eV, or 28% of r²SCAN+rVV10's value.", "zero_point_term_to_add_eV": {"r²SCAN+rVV10": -0.08}}, {"quantity": "reverse barrier", "definition": "The energy of the saddle less that of the path's end.", "eV": {"r²SCAN+rVV10": 0.88, "HSE06-D3(BJ)": 0.92, "rev-vdW-DF2": 0.94, "RPBE": 0.94, "ωB97M-V": 1.01}, "agreement": "The slab's 4 methods with dispersion span 0.13 eV, or 15% of r²SCAN+rVV10's value.", "zero_point_term_to_add_eV": {"r²SCAN+rVV10": -0.04}}, {"quantity": "reaction energy", "definition": "The energy of the products apart less that of the surface before the step. It's negative where the step releases energy. The surface after was relaxed from this path's end, and may not be in its lowest form.", "eV": {"r²SCAN+rVV10": 0.55, "HSE06-D3(BJ)": 0.61, "rev-vdW-DF2": 0.32, "RPBE": 0.31, "ωB97M-V": 0.68}, "agreement": "The slab's 4 methods with dispersion agree on the sign, and span 0.36 eV, or 65% of r²SCAN+rVV10's value. RPBE, without dispersion, has the same sign as r²SCAN+rVV10.", "zero_point_term_to_add_eV": {"r²SCAN+rVV10": -0.1}}, {"quantity": "reaction energy before anything leaves", "definition": "The energy of the path's end less that of the surface before the step.", "eV": {"r²SCAN+rVV10": 0.5, "HSE06-D3(BJ)": 0.53, "rev-vdW-DF2": 0.27, "RPBE": 0.33, "ωB97M-V": 0.59}, "agreement": "The slab's 4 methods with dispersion agree on the sign, and span 0.32 eV, or 64% of r²SCAN+rVV10's value. RPBE, without dispersion, has the same sign as r²SCAN+rVV10.", "zero_point_term_to_add_eV": {"r²SCAN+rVV10": -0.04}}, {"quantity": "desorption energy of what leaves", "definition": "The energy of the products apart less that of the path's end. It includes the surface's relaxation afterwards, and no barrier to it was searched for.", "eV": {"r²SCAN+rVV10": 0.06, "HSE06-D3(BJ)": 0.09, "rev-vdW-DF2": 0.05, "RPBE": -0.02, "ωB97M-V": 0.09}, "agreement": "The slab's 4 methods with dispersion agree on the sign, and span 0.04 eV.", "zero_point_term_to_add_eV": {"r²SCAN+rVV10": -0.06}}], "rate_constants": {"about": "log₁₀ of rates in s⁻¹ over one saddle at one site, by harmonic transition-state theory. Each takes its method's energies, and r²SCAN+rVV10's quantum vibrations of the atoms that the zero-point terms cover, with those under 50 cm⁻¹ raised to that. The spread is that of the methods with dispersion. It isn't the whole error, since tunnelling, other paths, anharmonic motion and the other atoms' entropy are left out. None is given where a barrier is too low for the theory, or from a molecule that the method binds by under 3kT. They haven't been checked against measurements, and aren't rates of growth or etching.", "tables": [{"of": "From the surface before the step over the saddle.", "rates": [{"celsius": 300, "log10_per_second": {"r²SCAN+rVV10": 1.3, "HSE06-D3(BJ)": 0.7, "rev-vdW-DF2": 2.8, "RPBE": 2.3, "ωB97M-V": -0.6}, "spread_in_decades": 3.4}, {"celsius": 400, "log10_per_second": {"r²SCAN+rVV10": 3.1, "HSE06-D3(BJ)": 2.5, "rev-vdW-DF2": 4.3, "RPBE": 3.9, "ωB97M-V": 1.4}, "spread_in_decades": 2.9}, {"celsius": 500, "log10_per_second": {"r²SCAN+rVV10": 4.3, "HSE06-D3(BJ)": 3.8, "rev-vdW-DF2": 5.4, "RPBE": 5.0, "ωB97M-V": 2.9}, "spread_in_decades": 2.5}]}]}, "states": {"about": "All of these are r²SCAN+rVV10's, unless a key names another method. An atom's number is its place in the cell, and a bonded neighbour is any atom within about 1.3 times the sum of the covalent radii, which at a saddle can be a mere contact. Energies count from the surface before the step, with any arriving gas far away. An imaginary wavenumber is from DFT's curvature along a direction that the optimiser's model gave, so its size is a lower limit. Stiff vibrations are the harmonic ones above 1300 cm⁻¹, of the atoms around the reacting bonds alone. Bader's charges are left out where their basins were doubtful, and on a slab with covalent bonds between like atoms, where their signs can mislead. Löwdin's are on another scale, and are too positive by the electrons that their orbitals miss, as their mean shows. A slab's gap and edges are those of the whole thin slab at its k-points, surface states and underside included, so they aren't the material's own. Those points omit Γ, so they can overstate even the slab's gap, and serve only to compare states. Where a molecule has no bound empty level, its LUMO is a state of its box. The dipole is the whole cell's, and is positive where its positive end is on top.", "in_order": [{"state": "the surface before the step", "is": "a minimum", "energy_eV": 0.0, "lengths_Å": {"H162–H161": 2.78, "Sn160–H162": 1.71, "Sn160–H161": 1.71}, "stiff_vibrations_per_cm": [1900, 1913, 1914], "bonded_neighbours_Å": {"Sn160": "H162 1.71, H163 1.71, H161 1.71, Ge11 2.60", "H161": "Sn160 1.71", "H162": "Sn160 1.71"}, "loewdin_charges_e": {"Sn160": 0.5, "H161": -0.1, "H162": -0.09, "mean of all atoms": 0.03}, "gap_eV": {"r²SCAN+rVV10": 1.78, "HSE06-D3(BJ)": 2.17}, "band_edges_from_the_vacuum_eV": {"r²SCAN+rVV10": {"highest_filled": -5.13, "lowest_empty": -3.35}, "HSE06-D3(BJ)": {"highest_filled": -5.3, "lowest_empty": -3.14}}, "dipole_e_Å": 0.18}, {"state": "the path's start", "is": "a minimum", "energy_eV": 1.08, "lengths_Å": {"H162–H161": 2.39, "Sn160–H162": 2.12, "Sn160–H161": 1.77}, "other_bonds_since_the_reactants": "Ge11–H162 formed"}, {"state": "the saddle", "is": "a saddle", "energy_eV": 1.37, "lengths_Å": {"H162–H161": 1.27, "Sn160–H162": 1.98, "Sn160–H161": 1.85}, "angles_deg": {"Sn160–H162–H161": 65, "Sn160–H161–H162": 76}, "imaginary_wavenumber_per_cm": 993, "stiff_vibrations_per_cm": [1525, 1697], "bonded_neighbours_Å": {"Sn160": "H163 1.78, H161 1.85, H162 1.98, Ge11 2.89", "H161": "Sn160 1.85", "H162": "Ge11 1.80, Sn160 1.98"}, "loewdin_charges_e": {"Sn160": 0.24, "H161": -0.08, "H162": 0.08, "mean of all atoms": 0.03}, "gap_eV": {"r²SCAN+rVV10": 1.78, "HSE06-D3(BJ)": 2.17}, "dipole_e_Å": 0.19, "other_bonds_since_the_reactants": "Ge11–H162 formed"}, {"state": "the path's end", "is": "a minimum", "energy_eV": 0.5, "lengths_Å": {"H162–H161": 0.75, "Sn160–H162": 3.02, "Sn160–H161": 3.15}, "stiff_vibrations_per_cm": [1684, 4360], "bonded_neighbours_Å": {"Sn160": "H163 1.78, Ge11 2.67, Ge12 3.09", "H161": "H162 0.75", "H162": "H161 0.75"}, "loewdin_charges_e": {"Sn160": 0.28, "H161": 0.04, "H162": 0.04, "mean of all atoms": 0.03}, "gap_eV": {"r²SCAN+rVV10": 1.79, "HSE06-D3(BJ)": 2.18}, "dipole_e_Å": 0.28, "other_bonds_since_the_reactants": "Ge12–Sn160 formed"}, {"state": "the surface after the step", "is": "a minimum", "stiff_vibrations_per_cm": [1676], "bonded_neighbours_Å": {"Sn160": "H163 1.78, Ge11 2.68, Ge12 3.06"}, "loewdin_charges_e": {"Sn160": 0.28, "mean of all atoms": 0.03}, "gap_eV": {"r²SCAN+rVV10": 1.79, "HSE06-D3(BJ)": 2.17}, "band_edges_from_the_vacuum_eV": {"r²SCAN+rVV10": {"highest_filled": -5.08, "lowest_empty": -3.29}, "HSE06-D3(BJ)": {"highest_filled": -5.24, "lowest_empty": -3.07}}, "dipole_e_Å": 0.25, "other_bonds_since_the_reactants": "Ge12–Sn160 formed"}, {"state": "the leaving gas", "is": "a molecule of H₂", "lengths_Å": {"H162–H161": 0.74}, "stiff_vibrations_per_cm": [4428], "bonded_neighbours_Å": {"H161": "H162 0.74", "H162": "H161 0.74"}, "loewdin_charges_e": {"H161": 0.04, "H162": 0.04, "mean of all atoms": 0.04}, "homo_lumo_gap_eV": {"r²SCAN+rVV10": 10.91, "HSE06-D3(BJ)": 11.49}}]}, "structures": {"about": "Positions in Å of the reacting groups and the atoms that hold them, with the vacuum along +z. The slab is periodic in its plane, so two bonded atoms may be printed a cell apart. The minima and saddles are r²SCAN+rVV10's.", "the path's start": "Ge11 8.79 8.00 15.27; Ge12 11.29 7.98 15.33; Sn160 9.00 9.09 18.17; H161 7.30 8.96 18.65; H162 8.12 7.83 16.71; H163 9.41 7.49 18.81", "the saddle": "Ge11 8.73 8.01 15.34; Ge12 11.25 7.99 15.32; Sn160 8.63 8.34 18.21; H161 6.95 7.66 17.79; H162 7.57 7.68 16.67; H163 9.20 6.66 18.24", "the path's end": "Ge11 8.63 8.00 15.42; Ge12 11.16 8.00 15.19; Sn160 9.66 8.01 17.89; H161 6.99 6.77 19.03; H162 7.31 6.25 18.61; H163 9.83 6.25 17.68"}, "notes_on_the_results": {"doubts": ["As relaxed, the path's start differs from the surface as it was built and described: it has gained 1 Ge–H bond.", "The path's start lies 1.08 eV above the surface before the step. No path up to it was converged, so a higher saddle may lie there.", "Another proposed path, which might be lower, came to nothing in DFT. It reacted in another way first."]}, "run_times": ["relaxations with the learned potential PET-MAD and D3(BJ) (163 atoms): 50 s on 8 vCPUs (AMD EPYC).", "search for the step's paths with the learned potential PET-MAD and D3(BJ) (163 atoms): 2,892 s on 16 vCPUs (Intel Xeon).", "r²SCAN+rVV10 relaxation in our DFT code, with the learned potential PET-MAD choosing the steps, 2 runs (161 to 163 atoms): 150 to 206 s each on 16 vCPUs (AMD EPYC).", "r²SCAN+rVV10 single point in our DFT code, with a search for lower electronic states, 6 runs (161 to 163 atoms): 312 to 534 s each on 16 vCPUs (AMD EPYC, Intel Xeon).", "r²SCAN+rVV10 search for saddles and their ends in our DFT code, with the learned potential PET-MAD choosing the steps (163 atoms): 7,701 s on 16 vCPUs (AMD EPYC).", "r²SCAN+rVV10 relaxation of a molecule in our DFT code, with the learned potential PET-MAD choosing the steps (2 atoms): 20 s on 8 vCPUs (AMD EPYC).", "r²SCAN+rVV10 single point of a molecule in our DFT code, with a search for lower electronic states (2 atoms): 25 s on 8 vCPUs (AMD EPYC).", "rev-vdW-DF2 single point of a molecule in our DFT code, with a search for lower electronic states (2 atoms): 11 s on 8 vCPUs (Intel Xeon).", "RPBE single point of a molecule in our DFT code, with a search for lower electronic states (2 atoms): 7 s on 8 vCPUs (Intel Xeon).", "HSE06-D3(BJ) single point of a molecule in our DFT code, with a search for lower electronic states (2 atoms): 10 s on 8 vCPUs (Intel Xeon).", "ωB97M-V single point of a molecule in our DFT code, with a search for lower electronic states (2 atoms): 33 s on 8 vCPUs (Intel Xeon).", "rev-vdW-DF2 single point in our DFT code, with a search for lower electronic states (163 atoms): 232 s on 16 vCPUs (AMD EPYC).", "RPBE single point in our DFT code, with a search for lower electronic states (163 atoms): 255 s on 16 vCPUs (AMD EPYC).", "HSE06-D3(BJ) single point in our DFT code, with a search for lower electronic states (163 atoms): 39 s on one H200.", "ωB97M-V single point in our DFT code, with a search for lower electronic states (163 atoms): 104 s on one H200.", "rev-vdW-DF2 single points on 3 structures in our DFT code, with a search for lower electronic states (163 atoms): 751 s on 16 vCPUs (AMD EPYC).", "RPBE single points on 3 structures in our DFT code, with a search for lower electronic states (163 atoms): 817 s on 16 vCPUs (AMD EPYC).", "HSE06-D3(BJ) single points on 3 structures in our DFT code, with a search for lower electronic states (163 atoms): 106 s on one H200.", "ωB97M-V single points on 3 structures in our DFT code, with a search for lower electronic states (163 atoms): 322 s on one H200.", "r²SCAN+rVV10 force constants by finite differences in our DFT code, 4 runs (161 to 163 atoms): 724 to 1,344 s each on 16 vCPUs (AMD EPYC).", "r²SCAN+rVV10 force constants by finite differences in our DFT code (2 atoms): 34 s on 8 vCPUs (Intel Xeon)."]}